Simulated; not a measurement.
{"formula": "YVO4", "space_group": "I4_1/amd", "property": "thermal expansion", "method": {"name": "the quasi-harmonic approximation to first order (Grüneisen's relation), by finite displacements in r²SCAN", "program": "The DFT code for the forces and stresses, with our own scripts for the phonons and their sums", "known_error": "In our test of r²SCAN on 31 insulators without moments, mostly simple and all bonded in three dimensions, which left out unsettled results, the mean coefficient near 300 K was typically 9% from the measured one, and nine in ten were within 20%."}, "notes": ["Wavevectors q are in the reciprocal axes of the conventional cell.", "The remaining notes are on the crystal's structure and ground state.", "In our tests on thirteen oxides of pentavalent V, the gap in r²SCAN was from 13% narrower than the measured one to 30% wider, and more often wider."], "caution": "The crystal's structure or ground state is in some doubt; see the notes after the results.", "structure": {"origin_choice": 2, "cell": {"a": 7.129, "c": 6.284}, "sites": [["Y", "4a", 0, 0.75, 0.125], ["V", "4b", 0, 0.25, 0.375], ["O", "16h", 0, 0.066, 0.2014]], "relaxed_in": "r²SCAN", "starting_structure": "a measured one from the Crystallography Open Database"}, "values": {"mean_linear_expansion_at_300_K_1e-6_per_K": null}, "measured": ["The measured bulk modulus is 130 GPa, at room temperature, by high-pressure x-ray diffraction, on a powder (quoted by Errandonea and Garg, arXiv:1805.12418, 2018)."], "ground_state": {"method": "r²SCAN", "program": "dft", "energy_above_hull_meV_per_atom": 0, "magnetic_order": "none"}, "notes_on_the_results": {"notes": ["The expansion isn't settled, since its modes vary so much over the zone that these wavevectors don't stand for them, to judge by the learned potentials PET-OMAD and PET-MAD, on structures that the potentials relaxed and DFT didn't. The numbers that follow may be far off, and aren't counted as results. The phonons are frozen waves at 3 special wavevectors, in supercells of up to 48 atoms, with the crystal pulled and pushed by up to 0.8%. As a check, a set that samples the zone more coarsely (one special wavevector, in a supercell of 24 atoms) gives a mean coefficient of 3.7 × 10⁻⁶/K and a mean Grüneisen parameter of 0.65, both at 300 K. Along an axis the two sets' coefficients differ by up to 0.4 × 10⁻⁶/K. Both sets were chosen from the lattice alone, since none of the learned potentials could guide the choice.", "At 300 K the mean linear coefficient is 3.6 × 10⁻⁶/K: 1.4 across c and 7.9 along c. The mean coefficient is 1.1 at 100 K, 2.7 at 200 K, 4.1 at 400 K, 4.4 at 500 K, 4.8 at 700 K, 5.0 at 1000 K and 5.1 at 1300 K, and averages 4.6 from 300 to 1000 K. The modes and the stiffness are kept as at 0 K, so above 300 K a real crystal's coefficient usually rises further than these do.", "At 300 K the coefficient is the mean Grüneisen parameter, 0.63, times the heat capacity, 2.30 J/(K cm³), over three times the bulk modulus, 134.7 GPa by Reuss's bound, all at the volume that zero-point motion gives at 0 K. The first two multiply to the thermal pressure coefficient, by which the pressure rises at fixed volume: 1.45 MPa/K. The full quasi-harmonic approximation, which lets the crystal soften as it swells and here, as a simplification, takes each frequency as a straight line in the strain, gives 3.7 × 10⁻⁶/K, and in insulators tends to overshoot.", "The lowest third of the modes, at 153 cm⁻¹ on average and with 44% of their kinetic energy on O, have a Grüneisen parameter of 0.22, and add 0.5 × 10⁻⁶/K to the mean coefficient. For the middle third (292 cm⁻¹, 77% on O) those are 1.00 and 2.2, and for the highest (720 cm⁻¹, 80% on O) 0.82 and 0.9. In the coarser set of wavevectors the parameters differ from these by up to 0.17, and the frequencies by up to 3%.", "Modes with a negative Grüneisen parameter, which stiffen as the crystal swells, take 1.3 × 10⁻⁶/K from the mean coefficient, which is 27% of what the rest adds. In the coarser set that share is 28%. They lie at 130 cm⁻¹ on average, with 75% of their kinetic energy on O.", "If the cell were held, the thermal pressure would grow by 1.10 across c and 2.72 along c, in MPa/K. The compliances that turn that into strain, at the volume of 0 K, are S₁₁ + S₁₂ = 4.06, S₁₃ = −1.13 and S₃₃ = 3.82 per TPa.", "Zero-point motion changes the static crystal's volume by +0.52%, and warming to 300 K by a further +0.16%, which makes 13.40 Å³ per atom. That takes the bulk modulus from the static crystal's 137.6 GPa to 133.9. The heat capacity at 300 K is 18.5 J/(K·mol of atoms) at constant volume, and 18.5 at constant pressure.", "The calculated modes' frequencies follow, in cm⁻¹ at the volume of 0 K, with each one's Grüneisen parameter under an even pressure in brackets. At q = (1/2, 0, 0), which stands for 50.0% of the zone: 44 (−2.82), 74 (0.20), 132 (1.02), 135 (−2.88), 147 (0.37), 158 (2.44), 159 (0.43), 173 (−0.75), 173 (1.93), 179 (−0.15), 195 (0.65), 218 (0.52), 225 (1.79), 240 (1.59), 251 (2.28), 257 (3.17), 260 (1.89), 268 (1.82), 279 (−0.34), 306 (−0.06), 325 (−0.05), 337 (0.30), 341 (0.16), 383 (0.24), 404 (0.61), 437 (0.65), 464 (0.78), 490 (0.75), 786 (0.95), 811 (0.93), 833 (0.91), 851 (0.84), 871 (0.90), 896 (0.92), 902 (0.89), 925 (0.91). At q = (0, 0, 1/2), which stands for 25.0% of the zone: 2 × 84 (0.15), 2 × 108 (0.12), 117 (−5.37), 2 × 140 (−0.72), 177 (1.61), 199 (1.30), 202 (−1.05), 2 × 218 (2.81), 229 (1.20), 2 × 260 (3.27), 275 (0.69), 277 (−0.59), 2 × 291 (1.50), 2 × 320 (−0.12), 324 (−0.13), 2 × 347 (0.02), 384 (0.71), 420 (0.82), 454 (0.75), 522 (0.69), 2 × 800 (0.91), 801 (1.04), 2 × 839 (0.87), 897 (0.88), 901 (0.89), 968 (0.82). At q = (1/2, 1/2, 1/2), which stands for 25.0% of the zone: 2 × 134 (−1.43), 2 × 137 (0.69), 2 × 150 (0.53), 2 × 154 (2.35), 2 × 195 (1.22), 2 × 220 (0.70), 2 × 243 (1.20), 2 × 250 (2.30), 2 × 259 (1.75), 2 × 303 (−0.12), 2 × 334 (−0.17), 2 × 373 (0.06), 2 × 406 (0.80), 2 × 475 (0.84), 2 × 792 (0.99), 2 × 813 (0.96), 2 × 896 (0.88), 2 × 923 (0.84).", "In DFT the crystal has no imaginary mode at the wavevectors that were calculated for these numbers, at the volume that it has at rest. It is stable throughout the zone in the learned potentials PET-OMAD and PET-MAD, on structures that the potentials relaxed and DFT didn't. But in the learned potential PET-OMat, which relaxes the structure in place of DFT, the crystal has an imaginary mode of 43i cm⁻¹ at rest or under a slight strain. None of the distortions that DFT tried, which a separate search in learned potentials chose and which were frozen in with nothing relaxed, lowers its energy by as much as 0.3 meV per atom. If it has a very soft mode after all, so few wavevectors miss what that adds. Left out are defects, melting and other changes of phase, and any anharmonicity beyond the modes' shift with strain.", "A separate calculation of its harmonic spectrum, by frozen waves, found no imaginary mode at its own wavevectors.", "The remaining notes are on the crystal's structure and ground state.", "Only estimates put some other structures of this formula higher, so one may still be lower. They rest on stored DFT results in the DFT code's r²SCAN and the DFT code's r²SCAN+rVV10, shifted by a fit to the scale of the DFT code's r²SCAN. Only the shift depends on structures that a learned potential relaxed."]}, "run_times": {"this_property": ["The learned potential PET-OMAD, relaxation, and quasi-harmonic phonons in supercells (12-atom unit cell): 2.5 min on 4 vCPUs (AMD EPYC).", "The learned potential PET-MAD, relaxation, and quasi-harmonic phonons in supercells (12-atom unit cell): 2.9 min on 4 vCPUs (AMD EPYC).", "The learned potential PET-OMat, relaxation, and quasi-harmonic phonons in supercells (12-atom unit cell): 2.5 min on 4 vCPUs (AMD EPYC).", "The learned potential PET-MAD, search for soft phonons and shears in small supercells, with nothing relaxed (12-atom unit cell, 4 irreducible q-points): 46 s on 4 vCPUs (AMD EPYC).", "The learned potential PET-OMat, search for soft phonons and shears in small supercells, with nothing relaxed (12-atom unit cell, 4 irreducible q-points): 36 s on 4 vCPUs (AMD EPYC).", "r²SCAN single point, 4 runs: from 8 s to 45 s (both of those: 12 atoms, 256 k-points) on 4 vCPUs, summing to 95 s.", "r²SCAN single point, 2 runs (24 atoms, 128 k-points): 6 to 15 s each on 16 vCPUs.", "r²SCAN single point, 95 runs: from 4 s (12 atoms, 144 k-points) to 5.2 min (48 atoms, 32 k-points) on 4 vCPUs, summing to 89 min.", "r²SCAN single point, 12 runs: from 9 s (24 atoms, 60 k-points) to 33 s (48 atoms, 32 k-points) on 16 vCPUs, summing to 4.1 min.", "Together these used 7.9 vCPU-hours."]}}